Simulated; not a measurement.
{"formula": "Be3(PO4)2", "space_group": "C2/c", "property": "band gap under pressure", "method": {"name": "r²SCAN, from cells of slightly less and more volume with the shape and atoms relaxed, at 0 K", "program": "dft", "known_error": "In our tests of r²SCAN on nine mostly stiff crystals without moments, the gap's dE/d ln V was on average 1.0 eV from the measured one and its dE/dP 7 meV per GPa, though a soft crystal's error per GPa can be many times that."}, "notes": ["The remaining notes are on the crystal's structure and ground state.", "The gap in r²SCAN is typically 20 to 30% too narrow, by our tests."], "structure": {"cell": {"a": 7.579, "b": 5.056, "c": 13.548, "beta": 104.61}, "sites": [["Be", "4e", 0, 0.06, 0.25], ["Be", "8f", 0.0344, 0.3281, 0.0623], ["P", "8f", 0.2098, 0.144, 0.6281], ["O", "8f", 0.0859, 0.2652, 0.3515], ["O", "8f", 0.0963, 0.3612, 0.5578], ["O", "8f", 0.1559, 0.1224, 0.7277], ["O", "8f", 0.1833, 0.1117, 0.069]], "relaxed_in": "r²SCAN", "starting_structure": "a guess, made by putting other elements into another crystal's structure, and relaxing or resizing it with learned potentials"}, "values": {"gap_slope_with_pressure_meV_per_GPa": 48.0, "gap_slope_with_log_volume_eV": -5.3, "least_direct_gap_slope_with_log_volume_eV": -6.35, "hydrostatic_bulk_modulus_GPa": 110}, "ground_state": {"method": "r²SCAN", "program": "dft", "energy_above_hull_meV_per_atom": 0, "band_gap_eV": 7.39, "magnetic_order": "none"}, "notes_on_the_results": {"notes": ["With 2% less and more volume (steps of 0.02 in ln V), and the shape and atoms relaxed, the pressure changes by +2.30 and −2.12 GPa, which is a bulk modulus of 110 GPa. Each 1% of volume changes a by 0.33%, b by 0.18% and c by 0.47%, and the angles too.", "The r²SCAN gap changes by +105 meV when squeezed and by −107 meV when stretched, so dE/d ln V is −5.30 eV and dE/dP is 48.0 meV per GPa.", "The least direct gap changes by +126 meV when squeezed and by −128 meV when stretched, so its dE/d ln V is −6.35 eV and its dE/dP is 57.5 meV per GPa."]}, "run_times": {"this_property": ["r²SCAN relaxation in a fixed cell, 7 runs (26 atoms, 160 k-points): from 12 s (5 steps) to 45 s (4 steps) on 16 vCPUs, summing to 2.9 min.", "r²SCAN single point with band energies, 3 runs (26 atoms, 36 k-points): from 7 s (bands at 53 k-points) to 8 s (bands at 54 k-points) on 16 vCPUs (Intel Xeon), summing to 22 s.", "Together these used 52 vCPU-minutes."]}}